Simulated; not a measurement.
{"formula": "PuCu2", "space_group": "Imma", "property": "altermagnetism and spin splitting", "method": {"name": "r²SCAN", "program": "dft", "known_error": "Its classing of a given order agreed with a second analysis for all 137 antiferromagnets in our tests, so it is as sure as the calculated order and structure."}, "notes": ["These values belong to the calculated collinear order, which may well not be the real one, and another order would have others.", "The values leave out spin–orbit coupling.", "The remaining notes are on the crystal's structure and ground state.", "A real form can lie above another if it is made at high pressure or temperature. DFT can also misrank two forms, as r²SCAN puts rutile above anatase, and hcp Co above bcc.", "A partly filled 5f shell has several states in r²SCAN, and a calculation can end in one that is up to 0.1 eV per atom above the lowest, with another gap and another ranking of the magnetic orders. In our tests, r²SCAN's volumes for metals with moments on plutonium ran from 6% too small to 10% too large.", "The moments on plutonium are the spins alone, without the orbital moment, which opposes the spin and is usually as large or larger. The real moments on plutonium, and their order, may be quite different, and in many such metals they vanish. With five 5f electrons plutonium's real moment is about 1 μB at most, and with six it is zero, so a larger spin here doesn't mean a larger real moment.", "DFT can miss strong correlation in the 5f bands of plutonium, so the real states at the Fermi level may be quite different.", "r²SCAN can give a metal moments that are too large, or that the real one lacks, and can choose the wrong order."], "caution": "The crystal's structure or ground state is in some doubt; see the notes after the results.", "values": {"is_altermagnet": false, "largest_spin_moment_within_a_sphere_μB": 4.9}, "structure": {"cell": {"a": 4.393, "b": 6.699, "c": 7.244}, "sites": [["Pu", "4e", 0, 0.25, 0.0448], ["Cu", "8h", 0, 0.0543, 0.6655]], "relaxed_in": "r²SCAN", "starting_structure": "a calculated one from the Materials Project"}, "ground_state": {"method": "r²SCAN", "program": "dft", "energy_above_hull_meV_per_atom": 6, "magnetic_order": "antiferromagnetic"}, "notes_on_the_results": {"notes": ["In the calculated order, spins are opposed in all of the Pu–Pu pairs at 3.41 Å and in half at 3.70 Å. The real crystal's pattern can be another.", "It isn't an altermagnet, since a translation takes one spin's atoms to the other's, which makes the two spins' bands the same at every k-point. None of the orders that were searched is one.", "The remaining notes are on the crystal's structure and ground state.", "The crystal lies 6 meV per atom above another structure of this formula, one from Alexandria in space group P6_3/mmc.", "In its magnetic order, a distortion shifts atoms by up to 0.02 Å, which is averaged out in the structure that is given."]}}